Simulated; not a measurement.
{"formula": "BaMg2Sn2", "space_group": "P4/nmm", "property": "surface energy and work function", "of": {"face": "(1 0 0)", "termination": "BaMg2Sn2, with BaMg2Sn2 at 2.46 Å beneath it as cut"}, "method": {"name": "r²SCAN on a slab", "program": "dft", "known_error": "In our r²SCAN tests, work functions were 0.2 eV too low on average and up to 0.7 (37 faces of 16 crystals), and five elements' mean surface energies within 21% of measurement; compounds' are untested."}, "notes": ["The surface stress is rough: in our test on one face of a metal, it went from 0.8 to 1.9 N/m with the mesh and the thickness.", "The cut breaks 11.7 Ba–Sn (3.74 to 3.82 Å), 8.4 Ba–Mg (3.72 to 3.98 Å), 6.7 Mg–Sn (2.93 to 2.95 Å), 5.0 Mg–Mg (3.48 Å) and 1.7 Sn–Sn (3.48 Å) bonds per nm², for the two new faces together.", "The slab is bare and stoichiometric. A learned potential (PET-OMat) chose its cut and starting positions, from which r²SCAN relaxed it. A reconstruction may have been missed, and no other thickness was tried.", "The values leave out spin–orbit coupling."], "values": {"surface_energy_J_per_m2": 0.71, "work_function_eV": 3.46, "tensile_surface_stress_averaged_over_directions_N_per_m": 0.4, "outer_atoms_move_out_from_slab_middle_A": {"Ba": {"least": -0.22, "greatest": -0.1}, "Mg": {"least": -0.13, "greatest": 0.29}, "Sn": {"least": -0.04, "greatest": 0.06}}}, "structure": {"origin_choice": 2, "cell": {"a": 4.918, "c": 24.321}, "sites": [["Ba", "2c", 0.25, 0.25, 0.1287], ["Ba", "2c", 0.25, 0.25, 0.6205], ["Mg", "2a", 0.75, 0.25, 0], ["Mg", "2c", 0.25, 0.25, 0.4342], ["Mg", "4f", 0.75, 0.25, 0.2519], ["Sn", "2b", 0.75, 0.25, 0.5], ["Sn", "2c", 0.25, 0.25, 0.3179], ["Sn", "2c", 0.25, 0.25, 0.8151], ["Sn", "2c", 0.25, 0.25, 0.9341]], "relaxed_in": "r²SCAN", "starting_structure": "a calculated one from the Materials Project", "slab": {"atoms": 60, "thickness_A": 14.8, "surface_cell": {"a": 4.92, "b": 24.32, "gamma": 90.0}}}, "ground_state": {"method": "r²SCAN", "program": "dft", "energy_above_hull_meV_per_atom": 0, "magnetic_order": "none"}, "run_times": {"this_property": ["The learned potential PET-OMat, first guess at the structure, which DFT may not use (20 atoms): 7 s on 4 vCPUs (Intel Xeon).", "The learned potential PET-OMat, screening and relaxations of candidate slabs, 3 runs (at most 112 atoms): from 29 s (1 face) to 3.7 min (15 faces) on 16 vCPUs (AMD EPYC), summing to 5.0 min.", "r²SCAN relaxation in a fixed cell, 4 runs (cell with vacuum): from 35 s (20 atoms, 64 k-points, 5 steps) to 5.1 min (80 atoms, 8 k-points, 9 steps) on 16 vCPUs (Intel Xeon), summing to 11 min.", "r²SCAN single point, 8 runs: from 20 s (20 atoms, 363 k-points) to 4.1 min (80 atoms, 22 k-points, cell with vacuum) on 16 vCPUs (Intel Xeon), summing to 11 min.", "Together these used 7.2 vCPU-hours.", "These runs were for 4 cuts of its faces together."]}}